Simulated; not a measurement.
{"formula": "LaNiO3", "space_group": "R-3c", "property": "a calculation that gave no result", "of": {"calculation": "a core-hole calculation", "settings": {"element": "Ni", "functional": "r2scan+u"}}, "method": {"name": "a core-hole calculation in r²SCAN+U, for the crystal as relaxed in r²SCAN+U (U = 2.4 eV on Ni)", "program": "dft"}, "notes": ["The remaining notes are on the crystal's structure and ground state.", "r²SCAN+U can choose the wrong magnetic order, or give one to a crystal that really has none."], "caution": "The crystal's structure or ground state is in some doubt; see the notes after the results.", "structure": {"cell": {"a": 5.484, "c": 13.116}, "sites": [["La", "6a", 0, 0, 0.25], ["Ni", "6b", 0, 0, 0], ["O", "18e", 0.446, 0, 0.25]], "relaxed_in": "r²SCAN+U (U = 2.4 eV on Ni)", "starting_structure": "a measured one from the Crystallography Open Database"}, "ground_state": {"method": "r²SCAN+U", "program": "dft", "energy_above_hull_meV_per_atom": 0, "magnetic_order": "ferromagnetic"}, "notes_on_the_results": {"notes": ["The DFT code gave no binding energy, since with the hole the supercell's moments or occupations changed by more than it allows for a hole.", "The remaining notes are on the crystal's structure and ground state.", "The Ni ions lie on a symmetry axis and, by a rough count from the net moment, may have their d level partly filled, and no run started from a Jahn–Teller distortion that alternates from ion to ion. So r²SCAN+U could have missed a gap that needs such a distortion, or an order of the orbitals or charges.", "The crystal comes out as a metal with its U, which suits insulators: a U favours moments, and an order of charges or orbitals that would open a gap can be missed."]}, "run_times": {"this_calculation": ["r²SCAN+U single point (10 atoms, 6×6×6 k-mesh, spin-polarised): 13 s on 4 vCPUs (AMD EPYC).", "r²SCAN+U ΔSCF core-level binding energy from a ground state and a core-hole run, with its final state rejected (40 atoms, 54 k-points, spin-polarised): 82 s on 16 vCPUs (AMD EPYC).", "Together these used 23 vCPU-minutes."]}}